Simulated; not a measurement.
{"formula": "Rb2HgSnTe4", "space_group": "I-42m", "property": "band gap", "method": {"name": "HSE06, without phonons or spin–orbit coupling, but for the values that name the coupling", "program": "dft", "known_error": "In our tests on 150 semiconductors to which it gave 1 to 4 eV, HSE06 missed the measured gap by 0.3 eV on average, and was up to about 1 eV too narrow in ionic ones."}, "notes": ["HSE06's band edges were sought on its k-mesh, at points where the ground state's bands lie at or near their edges, and where its own levels pointed to a narrower gap. So a place that symmetry doesn't fix is usually taken from those bands, and is only rough.", "The change that spin–orbit coupling makes to the gap is from HSE06 made self-consistent with it.", "In our tests on 16 gaps under 4 eV, HSE06 with the coupling was 0.2 eV narrower than measured on average, and it can be 1 eV narrower in an ionic crystal.", "Coordinates of k are in the reciprocal axes of the conventional cell."], "values": {"band_gap_eV": 1.24, "gap_type": "indirect", "valence_top_at": "near k = (0.17, 0.17, 0)", "conduction_bottom_at": "zone-boundary point k = (1, 0, 0)", "least_direct_gap_eV": 1.58, "least_direct_gap_at": "zone-boundary point k = (1, 0, 0)", "band_gap_with_spin_orbit_eV": 0.99, "least_direct_gap_with_spin_orbit_eV": 1.5}, "structure": {"cell": {"a": 8.789, "c": 7.418}, "sites": [["Rb", "4c", 0, 0.5, 0], ["Hg", "2a", 0, 0, 0], ["Sn", "2b", 0, 0, 0.5], ["Te", "8i", 0.1726, 0.1726, 0.2615]], "relaxed_in": "r²SCAN+rVV10", "starting_structure": "a measured one from the Crystallography Open Database"}, "ground_state": {"method": "r²SCAN+rVV10", "program": "dft", "energy_above_hull_meV_per_atom": 0, "band_gap_eV": 0.8, "band_gap_with_spin_orbit_eV": 0.59, "magnetic_order": "none"}, "run_times": {"this_property": ["HSE06 single point with band energies, 2 runs (8 atoms): 21 s (3×3×3 k-mesh, bands at 2 k-points) and 41 s (45 k-points, bands at 8 k-points) on 16 vCPUs (AMD EPYC).", "HSE06+SOC single point with band energies (8 atoms, 3×3×3 k-mesh, bands at 2 k-points): 3.6 min on 16 vCPUs (AMD EPYC).", "Together these used 74 vCPU-minutes."]}}